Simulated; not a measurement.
{"material": "amorphous Be₀.₈Sr₀.₂O₁ on 4H-SiC", "family": "amorphous insulators on GaN and silicon carbide", "design": {"channel": "4H-SiC", "host": "Be", "guest": "Sr", "share": 0.2, "nitrogen": 0}, "what": "one periodic stack of amorphous Be₀.₈Sr₀.₂O₁ and 4H-SiC(0001), with two interfaces", "formula": "Be52Sr13C120H24O77Si120", "method": "Quenched from the melt with the learned potential PET-MAD, and partly relaxed in r²SCAN with the channel's inner planes held. The barriers use this stack's line-up, HSE06 edges for the channel, and dielectric-dependent PBE0 edges for the vibrating glass. The channel is two mirrored halves, whose backs are capped with hydrogen and face each other across a gap.", "check_against_measurements": {"summary": "Barriers for holes were compared with 18 photoemission values from three groups, mostly of simple oxides on GaN. A change of insulator within one group's values was 0.63 eV off, against 1.03 eV for predicting no change, but among the metal oxides alone it was hardly better than predicting no change. Barriers for electrons failed the same check (1.6 eV off, no better than no change), and oxynitrides, the interface's own dipole and the other properties are unchecked.", "properties": {"barrier for holes": {"bar": "missed, with an error in a change of 0.63 eV, where 0.5 was allowed and predicting no change gives 1.03", "least_change_taken_as_resolved": "0.65 eV"}}, "failed": {"barrier for electrons": "an error in a change of 1.63 eV, against a bar of 0.50 and 1.60 for predicting no change"}}, "known_limit": "Against 12 measured cases on GaN and SiC, ten of this method's conduction edges were within about 0.8 eV, as often high as low. MgO's was about 3 eV too low, and that of an oxide of Al and Ti 1.5 eV too high. So a change in the barrier for electrons between insulators was no better than predicting none.", "caveats": ["By our own rule, a cell is partly crystallised if its cations' strongest Bragg peak is over half a perfect crystal's. Glassy ones have 0.15 to 0.4 of it, and some lie between.", "The hybrid's gaps of these glasses can miss those of real films by about 2 eV either way. Silica's is 9.9 eV against a measured 8.9 (Afanas'ev and Stesmans, 2000), and MgO's barriers on GaN are 2.3 eV for holes and 0.1 for electrons, against a measured 1.2 and 2.8 (Supardan and colleagues, 2019)."], "quench_ps": 14.4, "partly_crystallised": false, "strongest_bragg_peak_of_the_cations": 0.123, "barriers_ev": {"electrons": 1.659, "holes": 2.39}, "r2scan_gap_at_one_k_point_ev": 1.891, "largest_force_left_ev_angstrom": 0.044, "structure_from_learned_potential": {"lattice_angstrom": [[9.228, 5.328, 0.0], [-9.228, 5.328, 0.0], [0.0, 0.0, 45.327]], "sites_fractional": [["Si", 0.0011, 0.5068, 0.5972], ["Si", 0.1653, 0.8454, 0.6067], ["Si", 0.0007, 0.0074, 0.6029], ["Si", 0.1715, 0.3442, 0.6057], ["Si", 0.3389, 0.6718, 0.6054], ["Si", 0.3311, 0.1709, 0.6046], ["Si", 0.4988, 0.5063, 0.6067], ["Si", 0.6747, 0.8435, 0.6059], ["Si", 0.5033, 0.0123, 0.6044], ["Si", 0.6744, 0.3382, 0.6042], ["Si", 0.8307, 0.6695, 0.6054], ["Si", 0.8305, 0.1688, 0.6039], ["C", 0.1699, 0.6761, 0.5928], ["C", 0.3331, 0.0045, 0.5907], ["C", 0.1686, 0.1753, 0.5906], ["C", 0.335, 0.5059, 0.59], ["C", 0.5039, 0.8422, 0.5925], ["C", 0.5035, 0.3383, 0.5928], ["C", 0.6657, 0.672, 0.5916], ["C", 0.8358, 0.0073, 0.5895], ["C", 0.6689, 0.1719, 0.5893], ["C", 0.8348, 0.5056, 0.5893], ["C", 0.9989, 0.8374, 0.591], ["C", 0.0003, 0.3374, 0.5914], ["Si", 0.1678, 0.6692, 0.549], ["Si", 0.333, 0.0007, 0.5492], ["Si", 0.1675, 0.1686, 0.5491], ["Si", 0.3343, 0.5009, 0.5491], ["Si", 0.5012, 0.8347, 0.5499], ["Si", 0.5003, 0.3342, 0.5499], ["Si", 0.666, 0.6678, 0.5498], ["Si", 0.8332, 0.0006, 0.5486], ["Si", 0.6665, 0.1669, 0.5484], ["Si", 0.8329, 0.5007, 0.5479], ["Si", 0.9997, 0.8341, 0.5493], ["Si", 0.0, 0.3332, 0.5485], ["C", 0.1667, 0.5, 0.5353], ["C", 0.3333, 0.8333, 0.5353], ["C", 0.1667, 1.0, 0.5353], ["C", 0.3333, 0.3333, 0.5353], ["C", 0.5, 0.6667, 0.5353], ["C", 0.5, 0.1667, 0.5353], ["C", 0.6667, 0.5, 0.5353], ["C", 0.8333, 0.8333, 0.5353], ["C", 0.6667, 1.0, 0.5353], ["C", 0.8333, 0.3333, 0.5353], ["C", 0.0, 0.6667, 0.5353], ["C", 0.0, 0.1667, 0.5353], ["Si", 0.1667, 0.5, 0.4935], ["Si", 0.3333, 0.8333, 0.4935], ["Si", 0.1667, 1.0, 0.4935], ["Si", 0.3333, 0.3333, 0.4935], ["Si", 0.5, 0.6667, 0.4935], ["Si", 0.5, 0.1667, 0.4935], ["Si", 0.6667, 0.5, 0.4935], ["Si", 0.8333, 0.8333, 0.4935], ["Si", 0.6667, 1.0, 0.4935], ["Si", 0.8333, 0.3333, 0.4935], ["Si", 0.0, 0.6667, 0.4935], ["Si", 0.0, 0.1667, 0.4935], ["C", 0.1667, 0.6667, 0.4796], ["C", 0.3333, 0.0, 0.4796], ["C", 0.1667, 0.1667, 0.4796], ["C", 0.3333, 0.5, 0.4796], ["C", 0.5, 0.8333, 0.4796], ["C", 0.5, 0.3333, 0.4796], ["C", 0.6667, 0.6667, 0.4796], ["C", 0.8333, 0.0, 0.4796], ["C", 0.6667, 0.1667, 0.4796], ["C", 0.8333, 0.5, 0.4796], ["C", 0.0, 0.8333, 0.4796], ["C", 0.0, 0.3333, 0.4796], ["Si", 0.1667, 0.6667, 0.4379], ["Si", 0.3333, 0.0, 0.4379], ["Si", 0.1667, 0.1667, 0.4379], ["Si", 0.3333, 0.5, 0.4379], ["Si", 0.5, 0.8333, 0.4379], ["Si", 0.5, 0.3333, 0.4379], ["Si", 0.6667, 0.6667, 0.4379], ["Si", 0.8333, 0.0, 0.4379], ["Si", 0.6667, 0.1667, 0.4379], ["Si", 0.8333, 0.5, 0.4379], ["Si", 0.0, 0.8333, 0.4379], ["Si", 0.0, 0.3333, 0.4379], ["C", 1.0, 0.5, 0.4242], ["C", 0.1667, 0.8333, 0.4242], ["C", 0.0, 0.0, 0.4242], ["C", 0.1667, 0.3333, 0.4242], ["C", 0.3333, 0.6667, 0.4242], ["C", 0.3333, 0.1667, 0.4242], ["C", 0.5, 0.5, 0.4242], ["C", 0.6667, 0.8333, 0.4242], ["C", 0.5, 1.0, 0.4242], ["C", 0.6667, 0.3333, 0.4242], ["C", 0.8333, 0.6667, 0.4242], ["C", 0.8333, 0.1667, 0.4242], ["Si", 1.0, 0.5, 0.3824], ["Si", 0.1667, 0.8333, 0.3824], ["Si", 0.0, 0.0, 0.3824], ["Si", 0.1667, 0.3333, 0.3824], ["Si", 0.3333, 0.6667, 0.3824], ["Si", 0.3333, 0.1667, 0.3824], ["Si", 0.5, 0.5, 0.3824], ["Si", 0.6667, 0.8333, 0.3824], ["Si", 0.5, 1.0, 0.3824], ["Si", 0.6667, 0.3333, 0.3824], ["Si", 0.8333, 0.6667, 0.3824], ["Si", 0.8333, 0.1667, 0.3824], ["C", 0.1667, 0.6667, 0.3685], ["C", 0.3333, 0.0, 0.3685], ["C", 0.1667, 0.1667, 0.3685], ["C", 0.3333, 0.5, 0.3685], ["C", 0.5, 0.8333, 0.3685], ["C", 0.5, 0.3333, 0.3685], ["C", 0.6667, 0.6667, 0.3685], ["C", 0.8333, 0.0, 0.3685], ["C", 0.6667, 0.1667, 0.3685], ["C", 0.8333, 0.5, 0.3685], ["C", 0.0, 0.8333, 0.3685], ["C", 0.0, 0.3333, 0.3685], ["H", 0.1667, 0.6667, 0.3449], ["H", 0.3333, 0.0, 0.3449], ["H", 0.1667, 0.1667, 0.3449], ["H", 0.3333, 0.5, 0.3449], ["H", 0.5, 0.8333, 0.3449], ["H", 0.5, 0.3333, 0.3449], ["H", 0.6667, 0.6667, 0.3449], ["H", 0.8333, 0.0, 0.3449], ["H", 0.6667, 0.1667, 0.3449], ["H", 0.8333, 0.5, 0.3449], ["H", 0.0, 0.8333, 0.3449], ["H", 0.0, 0.3333, 0.3449], ["Si", 0.996, 0.5002, 0.9998], ["Si", 0.1655, 0.8385, 0.0014], ["Si", 0.9951, 0.9972, 0.0007], ["Si", 0.1645, 0.3358, 0.0002], ["Si", 0.3285, 0.6619, 0.9978], ["Si", 0.3336, 0.1701, 0.9993], ["Si", 0.4984, 0.4978, 0.0002], ["Si", 0.6636, 0.8312, 0.9998], ["Si", 0.4937, 0.0002, 0.9996], ["Si", 0.6688, 0.341, 0.0009], ["Si", 0.8363, 0.6698, 0.0009], ["Si", 0.832, 0.1598, 0.9976], ["C", 0.1652, 0.6675, 0.0126], ["C", 0.3317, 0.0034, 0.0146], ["C", 0.1641, 0.1669, 0.0128], ["C", 0.3322, 0.5004, 0.014], ["C", 0.4951, 0.8313, 0.0121], ["C", 0.4988, 0.333, 0.0144], ["C", 0.6658, 0.6656, 0.0133], ["C", 0.8301, 0.9979, 0.0143], ["C", 0.6666, 0.1671, 0.0117], ["C", 0.8349, 0.5038, 0.0152], ["C", 0.9991, 0.835, 0.0151], ["C", 0.995, 0.3317, 0.0129], ["Si", 0.1666, 0.6666, 0.0551], ["Si", 0.3333, 0.0011, 0.0558], ["Si", 0.1664, 0.1668, 0.0552], ["Si", 0.3332, 0.5004, 0.0554], ["Si", 0.4987, 0.8326, 0.0548], ["Si", 0.4996, 0.3331, 0.0557], ["Si", 0.6665, 0.6664, 0.0554], ["Si", 0.8328, 1.0, 0.0556], ["Si", 0.667, 0.1666, 0.0547], ["Si", 0.8338, 0.5008, 0.0561], ["Si", 0.9997, 0.8336, 0.0562], ["Si", 0.9985, 0.3327, 0.0551], ["C", 0.1667, 0.5, 0.0693], ["C", 0.3333, 0.8333, 0.0693], ["C", 0.1667, 1.0, 0.0693], ["C", 0.3333, 0.3333, 0.0693], ["C", 0.5, 0.6667, 0.0693], ["C", 0.5, 0.1667, 0.0693], ["C", 0.6667, 0.5, 0.0693], ["C", 0.8333, 0.8333, 0.0693], ["C", 0.6667, 1.0, 0.0693], ["C", 0.8333, 0.3333, 0.0693], ["C", 0.0, 0.6667, 0.0693], ["C", 0.0, 0.1667, 0.0693], ["Si", 0.1667, 0.5, 0.1111], ["Si", 0.3333, 0.8333, 0.1111], ["Si", 0.1667, 1.0, 0.1111], ["Si", 0.3333, 0.3333, 0.1111], ["Si", 0.5, 0.6667, 0.1111], ["Si", 0.5, 0.1667, 0.1111], ["Si", 0.6667, 0.5, 0.1111], ["Si", 0.8333, 0.8333, 0.1111], ["Si", 0.6667, 1.0, 0.1111], ["Si", 0.8333, 0.3333, 0.1111], ["Si", 0.0, 0.6667, 0.1111], ["Si", 0.0, 0.1667, 0.1111], ["C", 0.1667, 0.6667, 0.125], ["C", 0.3333, 0.0, 0.125], ["C", 0.1667, 0.1667, 0.125], ["C", 0.3333, 0.5, 0.125], ["C", 0.5, 0.8333, 0.125], ["C", 0.5, 0.3333, 0.125], ["C", 0.6667, 0.6667, 0.125], ["C", 0.8333, 0.0, 0.125], ["C", 0.6667, 0.1667, 0.125], ["C", 0.8333, 0.5, 0.125], ["C", 0.0, 0.8333, 0.125], ["C", 0.0, 0.3333, 0.125], ["Si", 0.1667, 0.6667, 0.1667], ["Si", 0.3333, 0.0, 0.1667], ["Si", 0.1667, 0.1667, 0.1667], ["Si", 0.3333, 0.5, 0.1667], ["Si", 0.5, 0.8333, 0.1667], ["Si", 0.5, 0.3333, 0.1667], ["Si", 0.6667, 0.6667, 0.1667], ["Si", 0.8333, 0.0, 0.1667], ["Si", 0.6667, 0.1667, 0.1667], ["Si", 0.8333, 0.5, 0.1667], ["Si", 0.0, 0.8333, 0.1667], ["Si", 0.0, 0.3333, 0.1667], ["C", 1.0, 0.5, 0.1804], ["C", 0.1667, 0.8333, 0.1804], ["C", 0.0, 0.0, 0.1804], ["C", 0.1667, 0.3333, 0.1804], ["C", 0.3333, 0.6667, 0.1804], ["C", 0.3333, 0.1667, 0.1804], ["C", 0.5, 0.5, 0.1804], ["C", 0.6667, 0.8333, 0.1804], ["C", 0.5, 1.0, 0.1804], ["C", 0.6667, 0.3333, 0.1804], ["C", 0.8333, 0.6667, 0.1804], ["C", 0.8333, 0.1667, 0.1804], ["Si", 1.0, 0.5, 0.2222], ["Si", 0.1667, 0.8333, 0.2222], ["Si", 0.0, 0.0, 0.2222], ["Si", 0.1667, 0.3333, 0.2222], ["Si", 0.3333, 0.6667, 0.2222], ["Si", 0.3333, 0.1667, 0.2222], ["Si", 0.5, 0.5, 0.2222], ["Si", 0.6667, 0.8333, 0.2222], ["Si", 0.5, 1.0, 0.2222], ["Si", 0.6667, 0.3333, 0.2222], ["Si", 0.8333, 0.6667, 0.2222], ["Si", 0.8333, 0.1667, 0.2222], ["C", 0.1667, 0.6667, 0.2361], ["C", 0.3333, 0.0, 0.2361], ["C", 0.1667, 0.1667, 0.2361], ["C", 0.3333, 0.5, 0.2361], ["C", 0.5, 0.8333, 0.2361], ["C", 0.5, 0.3333, 0.2361], ["C", 0.6667, 0.6667, 0.2361], ["C", 0.8333, 0.0, 0.2361], ["C", 0.6667, 0.1667, 0.2361], ["C", 0.8333, 0.5, 0.2361], ["C", 0.0, 0.8333, 0.2361], ["C", 0.0, 0.3333, 0.2361], ["H", 0.1667, 0.6667, 0.2597], ["H", 0.3333, 0.0, 0.2597], ["H", 0.1667, 0.1667, 0.2597], ["H", 0.3333, 0.5, 0.2597], ["H", 0.5, 0.8333, 0.2597], ["H", 0.5, 0.3333, 0.2597], ["H", 0.6667, 0.6667, 0.2597], ["H", 0.8333, 0.0, 0.2597], ["H", 0.6667, 0.1667, 0.2597], ["H", 0.8333, 0.5, 0.2597], ["H", 0.0, 0.8333, 0.2597], ["H", 0.0, 0.3333, 0.2597], ["Be", 0.0572, 0.863, 0.7082], ["Be", 0.4125, 0.8967, 0.9013], ["O", 0.0846, 0.6547, 0.7671], ["O", 0.8594, 0.1258, 0.8727], ["Be", 0.483, 0.2183, 0.7474], ["Be", 0.5028, 0.5634, 0.7503], ["O", 0.2011, 0.5159, 0.7858], ["O", 0.0661, 0.5818, 0.8289], ["O", 0.3404, 0.4365, 0.7448], ["Be", 0.25, 0.4589, 0.718], ["O", 0.6242, 0.6312, 0.7279], ["Be", 0.7578, 0.1617, 0.8543], ["O", 0.911, 0.7272, 0.7129], ["O", 0.4682, 0.213, 0.7831], ["O", 0.896, 0.9625, 0.8331], ["O", 0.5181, 0.0564, 0.6402], ["Be", 0.4216, 0.4012, 0.8425], ["Be", 0.7755, 0.6563, 0.735], ["Be", 0.5322, 0.1012, 0.7795], ["O", 0.3854, 0.7712, 0.756], ["Sr", 0.9498, 0.2388, 0.7616], ["O", 0.4922, 0.063, 0.7443], ["O", 0.0492, 0.2455, 0.8259], ["Be", 0.7415, 0.972, 0.8921], ["Be", 0.2142, 0.1072, 0.853], ["O", 0.8182, 0.1588, 0.6402], ["Be", 0.7429, 0.8481, 0.8403], ["Be", 0.0082, 0.8389, 0.9516], ["Sr", 0.6056, 0.7759, 0.6888], ["Sr", 0.507, 0.6566, 0.9258], ["Sr", 0.1718, 0.4674, 0.8577], ["O", 0.8155, 0.6363, 0.6396], ["O", 0.4685, 0.0028, 0.964], ["Be", 0.5897, 0.7018, 0.8053], ["Be", 0.1348, 0.0047, 0.6545], ["Be", 0.4262, 0.3753, 0.8904], ["Sr", 0.6574, 0.1914, 0.9323], ["O", 0.3392, 0.182, 0.9628], ["O", 0.0066, 0.8127, 0.8005], ["Sr", 0.9833, 0.333, 0.6798], ["Sr", 0.8128, 0.5524, 0.8286], ["Be", 0.8093, 0.5069, 0.6575], ["Be", 0.9445, 0.1178, 0.8439], ["Be", 0.4335, 0.9012, 0.7346], ["Be", 0.7194, 0.3494, 0.7089], ["O", 0.5783, 0.3675, 0.8969], ["Sr", 0.2277, 0.998, 0.7714], ["O", 0.1618, 0.3492, 0.9644], ["O", 0.1069, 0.4621, 0.9169], ["Be", 0.7789, 0.2812, 0.8074], ["O", 0.9742, 0.9723, 0.9642], ["O", 0.3337, 0.524, 0.6888], ["Be", 0.0369, 0.5553, 0.7387], ["Be", 0.3283, 0.4749, 0.7844], ["O", 0.8662, 0.6771, 0.9643], ["O", 0.1186, 0.0176, 0.6899], ["O", 0.4641, 0.5241, 0.8686], ["Be", 0.8541, 0.0136, 0.6545], ["Be", 0.6847, 0.1884, 0.6556], ["O", 0.3718, 0.795, 0.8743], ["O", 0.6939, 0.2043, 0.691], ["O", 0.4903, 0.4843, 0.9644], ["Be", 0.06, 0.5313, 0.7968], ["O", 0.3393, 0.6613, 0.6408], ["O", 0.0021, 0.0151, 0.639], ["O", 0.1675, 0.0752, 0.8204], ["O", 0.4989, 0.5918, 0.7828], ["O", 0.6063, 0.0272, 0.847], ["Be", 0.3276, 0.5094, 0.6544], ["Be", 0.2773, 0.0551, 0.7085], ["O", 0.8493, 0.4913, 0.9182], ["O", 0.8742, 0.407, 0.786], ["O", 0.428, 0.9525, 0.7992], ["O", 0.1884, 0.9747, 0.87], ["Be", 0.8634, 0.8115, 0.9063], ["O", 0.3275, 0.1859, 0.732], ["O", 0.7461, 0.6603, 0.8917], ["Be", 0.3894, 0.3379, 0.9481], ["O", 0.31, 0.6369, 0.9614], ["O", 0.1189, 0.2572, 0.7156], ["O", 0.7127, 0.3406, 0.6393], ["O", 0.32, 0.2608, 0.8638], ["O", 0.3112, 0.1486, 0.6409], ["Sr", 0.2284, 0.8255, 0.8356], ["O", 0.8129, 0.6033, 0.7648], ["Be", 0.7236, 0.5053, 0.902], ["O", 0.1317, 0.1807, 0.7712], ["O", 0.6909, 0.3764, 0.9657], ["Be", 0.832, 0.5164, 0.9531], ["Be", 0.1702, 0.9212, 0.9013], ["Be", 0.7848, 0.4437, 0.7563], ["Be", 0.1633, 0.2185, 0.806], ["Be", 0.5381, 0.0742, 0.7032], ["O", 0.8878, 0.456, 0.7265], ["Sr", 0.5123, 0.192, 0.8588], ["O", 0.9818, 0.5016, 0.9633], ["O", 0.3163, 0.9493, 0.9162], ["Sr", 0.4723, 0.3872, 0.6928], ["O", 0.655, 0.8314, 0.8694], ["O", 0.6339, 0.3436, 0.7382], ["O", 0.5821, 0.8429, 0.8044], ["Be", 0.6232, 0.6569, 0.8656], ["Be", 0.9689, 0.6992, 0.7761], ["O", 0.7086, 0.8729, 0.641], ["O", 0.5864, 0.9738, 0.9025], ["O", 0.9737, 0.5557, 0.6713], ["Sr", 0.0749, 0.19, 0.9227], ["O", 0.7753, 0.3, 0.8411], ["Be", 0.2354, 0.6298, 0.7595], ["Be", 0.456, 0.8325, 0.7854], ["Sr", 0.2382, 0.7323, 0.6817], ["O", 0.8319, 0.1292, 0.9612], ["O", 0.4731, 0.5038, 0.642], ["O", 0.1643, 0.5417, 0.7282], ["Be", 0.5411, 0.89, 0.8686], ["Be", 0.0394, 0.1079, 0.6983], ["Be", 0.4032, 0.0867, 0.6557], ["O", 0.4854, 0.9047, 0.703], ["O", 0.1761, 0.3672, 0.6411], ["Be", 0.594, 0.9949, 0.8134], ["O", 0.6894, 0.1328, 0.7921], ["O", 0.5528, 0.3877, 0.8289], ["O", 0.1692, 0.8742, 0.6425], ["O", 0.8251, 0.934, 0.9159], ["Be", 0.8145, 0.9621, 0.9507], ["O", 0.7259, 0.4735, 0.6881], ["O", 0.3272, 0.3609, 0.8087], ["Be", 0.8883, 0.5759, 0.6987], ["Be", 0.1873, 0.4889, 0.9476], ["Be", 0.4584, 0.3265, 0.8019], ["O", 0.4142, 0.102, 0.6883], ["Be", 0.2298, 0.2564, 0.7428], ["O", 0.6718, 0.8337, 0.9639], ["Be", 0.0117, 0.9405, 0.8173], ["Be", 0.3196, 0.9682, 0.9501], ["O", 0.2002, 0.8896, 0.7211], ["O", 0.3381, 0.362, 0.9185], ["Be", 0.9884, 0.4896, 0.9278], ["O", 0.8857, 0.0505, 0.6875], ["O", 0.1645, 0.8653, 0.9653], ["O", 0.0198, 0.8527, 0.9168], ["O", 0.6815, 0.6899, 0.8309]]}, "structure_after_r2scan": {"lattice_angstrom": [[9.228, 5.328, 0.0], [-9.228, 5.328, 0.0], [0.0, 0.0, 45.327]], "sites_fractional": [["Si", 0.0007, 0.5033, 0.5986], ["Si", 0.1693, 0.8424, 0.6063], ["Si", 0.0008, 0.0031, 0.6031], ["Si", 0.1703, 0.3391, 0.6056], ["Si", 0.339, 0.6665, 0.606], ["Si", 0.3318, 0.168, 0.6051], ["Si", 0.4991, 0.5022, 0.6064], ["Si", 0.6744, 0.8393, 0.6058], ["Si", 0.5034, 0.0066, 0.6035], ["Si", 0.6725, 0.3329, 0.6038], ["Si", 0.8296, 0.664, 0.6059], ["Si", 0.8304, 0.1646, 0.6038], ["C", 0.1703, 0.6722, 0.5931], ["C", 0.3343, 0.0026, 0.5903], ["C", 0.1684, 0.1712, 0.5908], ["C", 0.3347, 0.5017, 0.5901], ["C", 0.5031, 0.8368, 0.5923], ["C", 0.5028, 0.335, 0.5926], ["C", 0.6662, 0.6685, 0.5916], ["C", 0.8362, 0.0035, 0.5896], ["C", 0.6689, 0.1678, 0.589], ["C", 0.8347, 0.5019, 0.5896], ["C", 0.9996, 0.8331, 0.5917], ["C", 0.9999, 0.3346, 0.5915], ["Si", 0.1676, 0.6682, 0.5491], ["Si", 0.3331, 0.0006, 0.5491], ["Si", 0.1677, 0.168, 0.5492], ["Si", 0.3343, 0.5003, 0.5492], ["Si", 0.5009, 0.8334, 0.5499], ["Si", 0.5, 0.3333, 0.5499], ["Si", 0.6662, 0.6672, 0.5499], ["Si", 0.8333, 0.0001, 0.5487], ["Si", 0.6667, 0.1663, 0.5483], ["Si", 0.8332, 0.5002, 0.5481], ["Si", 0.9997, 0.8331, 0.5497], ["Si", 0.9997, 0.3329, 0.5487], ["C", 0.1667, 0.5, 0.5353], ["C", 0.3333, 0.8333, 0.5353], ["C", 0.1667, 1.0, 0.5353], ["C", 0.3333, 0.3333, 0.5353], ["C", 0.5, 0.6667, 0.5353], ["C", 0.5, 0.1667, 0.5353], ["C", 0.6667, 0.5, 0.5353], ["C", 0.8333, 0.8333, 0.5353], ["C", 0.6667, 1.0, 0.5353], ["C", 0.8333, 0.3333, 0.5353], ["C", 0.0, 0.6667, 0.5353], ["C", 0.0, 0.1667, 0.5353], ["Si", 0.1667, 0.5, 0.4935], ["Si", 0.3333, 0.8333, 0.4935], ["Si", 0.1667, 1.0, 0.4935], ["Si", 0.3333, 0.3333, 0.4935], ["Si", 0.5, 0.6667, 0.4935], ["Si", 0.5, 0.1667, 0.4935], ["Si", 0.6667, 0.5, 0.4935], ["Si", 0.8333, 0.8333, 0.4935], ["Si", 0.6667, 1.0, 0.4935], ["Si", 0.8333, 0.3333, 0.4935], ["Si", 0.0, 0.6667, 0.4935], ["Si", 0.0, 0.1667, 0.4935], ["C", 0.1667, 0.6667, 0.4796], ["C", 0.3333, 0.0, 0.4796], ["C", 0.1667, 0.1667, 0.4796], ["C", 0.3333, 0.5, 0.4796], ["C", 0.5, 0.8333, 0.4796], ["C", 0.5, 0.3333, 0.4796], ["C", 0.6667, 0.6667, 0.4796], ["C", 0.8333, 0.0, 0.4796], ["C", 0.6667, 0.1667, 0.4796], ["C", 0.8333, 0.5, 0.4796], ["C", 0.0, 0.8333, 0.4796], ["C", 0.0, 0.3333, 0.4796], ["Si", 0.1667, 0.6667, 0.4379], ["Si", 0.3333, 0.0, 0.4379], ["Si", 0.1667, 0.1667, 0.4379], ["Si", 0.3333, 0.5, 0.4379], ["Si", 0.5, 0.8333, 0.4379], ["Si", 0.5, 0.3333, 0.4379], ["Si", 0.6667, 0.6667, 0.4379], ["Si", 0.8333, 0.0, 0.4379], ["Si", 0.6667, 0.1667, 0.4379], ["Si", 0.8333, 0.5, 0.4379], ["Si", 0.0, 0.8333, 0.4379], ["Si", 0.0, 0.3333, 0.4379], ["C", 1.0, 0.5, 0.4242], ["C", 0.1667, 0.8333, 0.4242], ["C", 0.0, 0.0, 0.4242], ["C", 0.1667, 0.3333, 0.4242], ["C", 0.3333, 0.6667, 0.4242], ["C", 0.3333, 0.1667, 0.4242], ["C", 0.5, 0.5, 0.4242], ["C", 0.6667, 0.8333, 0.4242], ["C", 0.5, 1.0, 0.4242], ["C", 0.6667, 0.3333, 0.4242], ["C", 0.8333, 0.6667, 0.4242], ["C", 0.8333, 0.1667, 0.4242], ["Si", 1.0, 0.5, 0.3824], ["Si", 0.1667, 0.8333, 0.3824], ["Si", 0.0, 0.0, 0.3824], ["Si", 0.1667, 0.3333, 0.3824], ["Si", 0.3333, 0.6667, 0.3824], ["Si", 0.3333, 0.1667, 0.3824], ["Si", 0.5, 0.5, 0.3824], ["Si", 0.6667, 0.8333, 0.3824], ["Si", 0.5, 1.0, 0.3824], ["Si", 0.6667, 0.3333, 0.3824], ["Si", 0.8333, 0.6667, 0.3824], ["Si", 0.8333, 0.1667, 0.3824], ["C", 0.1667, 0.6667, 0.3685], ["C", 0.3333, 0.0, 0.3685], ["C", 0.1667, 0.1667, 0.3685], ["C", 0.3333, 0.5, 0.3685], ["C", 0.5, 0.8333, 0.3685], ["C", 0.5, 0.3333, 0.3685], ["C", 0.6667, 0.6667, 0.3685], ["C", 0.8333, 0.0, 0.3685], ["C", 0.6667, 0.1667, 0.3685], ["C", 0.8333, 0.5, 0.3685], ["C", 0.0, 0.8333, 0.3685], ["C", 0.0, 0.3333, 0.3685], ["H", 0.1667, 0.6667, 0.3449], ["H", 0.3333, 0.0, 0.3449], ["H", 0.1667, 0.1667, 0.3449], ["H", 0.3333, 0.5, 0.3449], ["H", 0.5, 0.8333, 0.3449], ["H", 0.5, 0.3333, 0.3449], ["H", 0.6667, 0.6667, 0.3449], ["H", 0.8333, 0.0, 0.3449], ["H", 0.6667, 0.1667, 0.3449], ["H", 0.8333, 0.5, 0.3449], ["H", 0.0, 0.8333, 0.3449], ["H", 0.0, 0.3333, 0.3449], ["Si", 0.9964, 0.4969, 1.0], ["Si", 0.1648, 0.8336, 0.002], ["Si", 0.9952, 0.9932, 0.001], ["Si", 0.1648, 0.3327, 0.0003], ["Si", 0.3289, 0.6584, 0.9981], ["Si", 0.3326, 0.169, 0.9991], ["Si", 0.4997, 0.4966, 0.0006], ["Si", 0.6638, 0.8287, 0.0003], ["Si", 0.4922, 0.9947, 0.9998], ["Si", 0.6679, 0.3363, 0.0007], ["Si", 0.8349, 0.6651, 0.001], ["Si", 0.8326, 0.1562, 0.9976], ["C", 0.1654, 0.6643, 0.0129], ["C", 0.3311, 0.0011, 0.0143], ["C", 0.1629, 0.1638, 0.013], ["C", 0.3326, 0.4974, 0.0142], ["C", 0.4952, 0.8283, 0.0126], ["C", 0.4994, 0.3309, 0.0144], ["C", 0.6665, 0.6638, 0.0137], ["C", 0.8308, 0.9952, 0.0145], ["C", 0.6656, 0.163, 0.0114], ["C", 0.834, 0.4996, 0.0151], ["C", 0.9985, 0.8309, 0.0152], ["C", 0.9954, 0.3289, 0.0128], ["Si", 0.1666, 0.6659, 0.0552], ["Si", 0.3332, 0.0009, 0.0556], ["Si", 0.166, 0.1661, 0.0552], ["Si", 0.3333, 0.4999, 0.0554], ["Si", 0.4986, 0.8318, 0.0549], ["Si", 0.4997, 0.3326, 0.0556], ["Si", 0.6667, 0.666, 0.0555], ["Si", 0.833, 0.9996, 0.0557], ["Si", 0.6668, 0.1658, 0.0546], ["Si", 0.8336, 0.5001, 0.056], ["Si", 0.9995, 0.8328, 0.0562], ["Si", 0.9984, 0.3321, 0.055], ["C", 0.1667, 0.5, 0.0693], ["C", 0.3333, 0.8333, 0.0693], ["C", 0.1667, 1.0, 0.0693], ["C", 0.3333, 0.3333, 0.0693], ["C", 0.5, 0.6667, 0.0693], ["C", 0.5, 0.1667, 0.0693], ["C", 0.6667, 0.5, 0.0693], ["C", 0.8333, 0.8333, 0.0693], ["C", 0.6667, 1.0, 0.0693], ["C", 0.8333, 0.3333, 0.0693], ["C", 0.0, 0.6667, 0.0693], ["C", 0.0, 0.1667, 0.0693], ["Si", 0.1667, 0.5, 0.1111], ["Si", 0.3333, 0.8333, 0.1111], ["Si", 0.1667, 1.0, 0.1111], ["Si", 0.3333, 0.3333, 0.1111], ["Si", 0.5, 0.6667, 0.1111], ["Si", 0.5, 0.1667, 0.1111], ["Si", 0.6667, 0.5, 0.1111], ["Si", 0.8333, 0.8333, 0.1111], ["Si", 0.6667, 1.0, 0.1111], ["Si", 0.8333, 0.3333, 0.1111], ["Si", 0.0, 0.6667, 0.1111], ["Si", 0.0, 0.1667, 0.1111], ["C", 0.1667, 0.6667, 0.125], ["C", 0.3333, 0.0, 0.125], ["C", 0.1667, 0.1667, 0.125], ["C", 0.3333, 0.5, 0.125], ["C", 0.5, 0.8333, 0.125], ["C", 0.5, 0.3333, 0.125], ["C", 0.6667, 0.6667, 0.125], ["C", 0.8333, 0.0, 0.125], ["C", 0.6667, 0.1667, 0.125], ["C", 0.8333, 0.5, 0.125], ["C", 0.0, 0.8333, 0.125], ["C", 0.0, 0.3333, 0.125], ["Si", 0.1667, 0.6667, 0.1667], ["Si", 0.3333, 0.0, 0.1667], ["Si", 0.1667, 0.1667, 0.1667], ["Si", 0.3333, 0.5, 0.1667], ["Si", 0.5, 0.8333, 0.1667], ["Si", 0.5, 0.3333, 0.1667], ["Si", 0.6667, 0.6667, 0.1667], ["Si", 0.8333, 0.0, 0.1667], ["Si", 0.6667, 0.1667, 0.1667], ["Si", 0.8333, 0.5, 0.1667], ["Si", 0.0, 0.8333, 0.1667], ["Si", 0.0, 0.3333, 0.1667], ["C", 1.0, 0.5, 0.1804], ["C", 0.1667, 0.8333, 0.1804], ["C", 0.0, 0.0, 0.1804], ["C", 0.1667, 0.3333, 0.1804], ["C", 0.3333, 0.6667, 0.1804], ["C", 0.3333, 0.1667, 0.1804], ["C", 0.5, 0.5, 0.1804], ["C", 0.6667, 0.8333, 0.1804], ["C", 0.5, 1.0, 0.1804], ["C", 0.6667, 0.3333, 0.1804], ["C", 0.8333, 0.6667, 0.1804], ["C", 0.8333, 0.1667, 0.1804], ["Si", 1.0, 0.5, 0.2222], ["Si", 0.1667, 0.8333, 0.2222], ["Si", 0.0, 0.0, 0.2222], ["Si", 0.1667, 0.3333, 0.2222], ["Si", 0.3333, 0.6667, 0.2222], ["Si", 0.3333, 0.1667, 0.2222], ["Si", 0.5, 0.5, 0.2222], ["Si", 0.6667, 0.8333, 0.2222], ["Si", 0.5, 1.0, 0.2222], ["Si", 0.6667, 0.3333, 0.2222], ["Si", 0.8333, 0.6667, 0.2222], ["Si", 0.8333, 0.1667, 0.2222], ["C", 0.1667, 0.6667, 0.2361], ["C", 0.3333, 0.0, 0.2361], ["C", 0.1667, 0.1667, 0.2361], ["C", 0.3333, 0.5, 0.2361], ["C", 0.5, 0.8333, 0.2361], ["C", 0.5, 0.3333, 0.2361], ["C", 0.6667, 0.6667, 0.2361], ["C", 0.8333, 0.0, 0.2361], ["C", 0.6667, 0.1667, 0.2361], ["C", 0.8333, 0.5, 0.2361], ["C", 0.0, 0.8333, 0.2361], ["C", 0.0, 0.3333, 0.2361], ["H", 0.1667, 0.6667, 0.2597], ["H", 0.3333, 0.0, 0.2597], ["H", 0.1667, 0.1667, 0.2597], ["H", 0.3333, 0.5, 0.2597], ["H", 0.5, 0.8333, 0.2597], ["H", 0.5, 0.3333, 0.2597], ["H", 0.6667, 0.6667, 0.2597], ["H", 0.8333, 0.0, 0.2597], ["H", 0.6667, 0.1667, 0.2597], ["H", 0.8333, 0.5, 0.2597], ["H", 0.0, 0.8333, 0.2597], ["H", 0.0, 0.3333, 0.2597], ["Be", 0.0453, 0.838, 0.7075], ["Be", 0.409, 0.8644, 0.8998], ["O", 0.0852, 0.6261, 0.7675], ["O", 0.8589, 0.0999, 0.871], ["Be", 0.4838, 0.1869, 0.7468], ["Be", 0.4998, 0.533, 0.7503], ["O", 0.2031, 0.4878, 0.7858], ["O", 0.0671, 0.5528, 0.829], ["O", 0.3373, 0.4058, 0.7455], ["Be", 0.2467, 0.4267, 0.7181], ["O", 0.6195, 0.6036, 0.7281], ["Be", 0.7558, 0.135, 0.8534], ["O", 0.9004, 0.7027, 0.712], ["O", 0.4664, 0.1797, 0.7828], ["O", 0.8949, 0.9343, 0.8321], ["O", 0.5126, 0.0423, 0.6392], ["Be", 0.419, 0.3722, 0.8418], ["Be", 0.7697, 0.628, 0.7348], ["Be", 0.5301, 0.0681, 0.7794], ["O", 0.3926, 0.7404, 0.7558], ["Sr", 0.9516, 0.2025, 0.7663], ["O", 0.4894, 0.0288, 0.7448], ["O", 0.0465, 0.2151, 0.8234], ["Be", 0.7438, 0.9522, 0.8908], ["Be", 0.2138, 0.0805, 0.8538], ["O", 0.8153, 0.1504, 0.6401], ["Be", 0.739, 0.8221, 0.8387], ["Be", 0.0055, 0.8253, 0.9519], ["Sr", 0.6012, 0.7321, 0.6857], ["Sr", 0.5199, 0.6582, 0.926], ["Sr", 0.1737, 0.4428, 0.8586], ["O", 0.8103, 0.6267, 0.6401], ["O", 0.4638, 0.9853, 0.964], ["Be", 0.5931, 0.6703, 0.8051], ["Be", 0.1324, 0.9983, 0.6548], ["Be", 0.429, 0.3614, 0.8902], ["Sr", 0.6539, 0.1744, 0.9328], ["O", 0.3358, 0.19, 0.9631], ["O", 0.0057, 0.782, 0.8007], ["Sr", 0.9789, 0.3139, 0.6809], ["Sr", 0.811, 0.5219, 0.8278], ["Be", 0.8034, 0.4922, 0.657], ["Be", 0.9435, 0.0904, 0.8425], ["Be", 0.4526, 0.8744, 0.7348], ["Be", 0.7129, 0.3244, 0.7082], ["O", 0.5778, 0.3472, 0.897], ["Sr", 0.2278, 0.9637, 0.7707], ["O", 0.1651, 0.3449, 0.9644], ["O", 0.1117, 0.4582, 0.917], ["Be", 0.7746, 0.2533, 0.8068], ["O", 0.9746, 0.9642, 0.9644], ["O", 0.3328, 0.4966, 0.6889], ["Be", 0.0373, 0.5279, 0.7388], ["Be", 0.3277, 0.4431, 0.7842], ["O", 0.8631, 0.6683, 0.9644], ["O", 0.1119, 0.9959, 0.6899], ["O", 0.4633, 0.4993, 0.8668], ["Be", 0.8495, 0.0034, 0.6548], ["Be", 0.6757, 0.1745, 0.6543], ["O", 0.3724, 0.7643, 0.8729], ["O", 0.6789, 0.1809, 0.6894], ["O", 0.498, 0.4889, 0.9648], ["Be", 0.0656, 0.5073, 0.7966], ["O", 0.3396, 0.6508, 0.6415], ["O", 0.0014, 0.0073, 0.6393], ["O", 0.1681, 0.0444, 0.8212], ["O", 0.4987, 0.5602, 0.7832], ["O", 0.6036, 0.001, 0.8465], ["Be", 0.325, 0.4944, 0.6544], ["Be", 0.2694, 0.0217, 0.7084], ["O", 0.8501, 0.4798, 0.9184], ["O", 0.8705, 0.378, 0.7853], ["O", 0.4282, 0.9167, 0.7993], ["O", 0.1946, 0.9507, 0.871], ["Be", 0.8601, 0.7934, 0.9067], ["O", 0.3302, 0.1572, 0.7309], ["O", 0.7407, 0.6407, 0.8928], ["Be", 0.3991, 0.3441, 0.9484], ["O", 0.3119, 0.6342, 0.9617], ["O", 0.1214, 0.2351, 0.716], ["O", 0.706, 0.3301, 0.639], ["O", 0.3158, 0.2354, 0.8648], ["O", 0.312, 0.1438, 0.6415], ["Sr", 0.2255, 0.7979, 0.8351], ["O", 0.8124, 0.576, 0.7642], ["Be", 0.7221, 0.4874, 0.9024], ["O", 0.1349, 0.1434, 0.7708], ["O", 0.6901, 0.3663, 0.9653], ["Be", 0.8326, 0.5067, 0.9532], ["Be", 0.1655, 0.8886, 0.9016], ["Be", 0.785, 0.4158, 0.7557], ["Be", 0.1649, 0.1851, 0.8056], ["Be", 0.53, 0.0385, 0.6993], ["O", 0.8897, 0.4366, 0.725], ["Sr", 0.5102, 0.1657, 0.8598], ["O", 0.9814, 0.4969, 0.9635], ["O", 0.3037, 0.898, 0.9163], ["Sr", 0.4605, 0.3462, 0.6887], ["O", 0.6556, 0.8083, 0.8687], ["O", 0.635, 0.3132, 0.7384], ["O", 0.59, 0.8151, 0.8049], ["Be", 0.6227, 0.6324, 0.8651], ["Be", 0.9676, 0.6696, 0.7759], ["O", 0.7073, 0.8647, 0.6409], ["O", 0.5822, 0.9501, 0.9019], ["O", 0.9693, 0.5385, 0.6697], ["Sr", 0.0982, 0.1696, 0.9256], ["O", 0.7724, 0.2733, 0.8406], ["Be", 0.2402, 0.5998, 0.7589], ["Be", 0.4593, 0.7986, 0.7858], ["Sr", 0.2377, 0.7141, 0.683], ["O", 0.8323, 0.1226, 0.9614], ["O", 0.4742, 0.4961, 0.642], ["O", 0.1651, 0.5156, 0.7281], ["Be", 0.5406, 0.863, 0.8673], ["Be", 0.036, 0.0886, 0.6986], ["Be", 0.3715, 0.0368, 0.6535], ["O", 0.4935, 0.8755, 0.7026], ["O", 0.1741, 0.3575, 0.6411], ["Be", 0.5935, 0.9657, 0.8133], ["O", 0.6884, 0.1027, 0.7922], ["O", 0.5494, 0.3554, 0.8288], ["O", 0.1886, 0.8779, 0.6425], ["O", 0.8221, 0.9164, 0.9161], ["Be", 0.815, 0.9551, 0.9508], ["O", 0.7206, 0.4517, 0.6881], ["O", 0.3257, 0.3283, 0.8084], ["Be", 0.8844, 0.5532, 0.6983], ["Be", 0.1939, 0.4838, 0.9471], ["Be", 0.4566, 0.2932, 0.8016], ["O", 0.3941, 0.0496, 0.6866], ["Be", 0.2317, 0.2261, 0.7426], ["O", 0.6723, 0.8306, 0.9646], ["Be", 0.0112, 0.911, 0.817], ["Be", 0.3119, 0.9122, 0.9496], ["O", 0.1838, 0.8588, 0.7212], ["O", 0.3487, 0.3653, 0.9184], ["Be", 0.9914, 0.4821, 0.9281], ["O", 0.8848, 0.0393, 0.6875], ["O", 0.1613, 0.8502, 0.9656], ["O", 0.0173, 0.8364, 0.917], ["O", 0.6844, 0.6623, 0.831]]}, "definitions": "The barrier for holes is the channel's valence edge less the insulator's, and that for electrons is the insulator's conduction edge less the channel's. By our own rule, the glass's valence edge passes over one filled level for every 20 anions, which in oxides usually puts it 0.2 to 0.7 eV under the highest, and with nitrogen can put it further. Its conduction edge passes over up to as many empty levels that are spread over fewer than ten atoms.", "run_times": ["r²SCAN and HSE06 on the channel's crystal (8 atoms): 8 s on 16 vCPUs (Intel Xeon).", "melt, quench and vibrations of the glass with PET-MAD, 6 runs (140 atoms): 1,829 to 1,855 s each on 4 vCPUs (Intel Xeon).", "r²SCAN relaxation of the glass in the DFT code, 6 runs (140 atoms): 88 to 543 s each on 16 vCPUs (AMD EPYC, Intel Xeon).", "levels of the glass in the DFT code, once with HSE06 and twice with dielectric-dependent PBE0, 6 runs (140 atoms): 239 to 446 s each on 16 vCPUs (AMD EPYC, Intel Xeon).", "melt and quench of the insulator on the channel with PET-MAD, 10 runs (310 atoms): 665 to 1,106 s each on 16 vCPUs (AMD EPYC, Intel Xeon).", "r²SCAN relaxation of the stack in the DFT code, 10 runs (406 atoms): 193 to 436 s each on 16 vCPUs (AMD EPYC, Intel Xeon)."]}